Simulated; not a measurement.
{"formula": "NbCrMn4", "space_group": "F-43m", "property": "plasma frequency and Fermi velocity", "method": {"name": "r²SCAN", "program": "The DFT code and BoltzTraP2 26.3.1", "known_error": "In our tests on 28 metals, its plasma frequencies missed the measured ones by 13% in the median and were mostly too high, most of all in the magnets Fe and FeSn, at 1.7 and 2.6 times the measured."}, "notes": ["BoltzTraP2 interpolated the bands from 126 irreducible k-points. The sums over the Fermi surface are at 300 K, without spin–orbit coupling, averaged over magnetic domains. The plasma frequency is Drude's, unscreened. All electrons are taken to have one mean free path λ, which isn't calculated. Correlations that make electrons heavier are left out.", "These are the figures of the magnetic order that is given, and can change much with that order.", "The remaining notes are on the crystal's structure and ground state.", "r²SCAN puts the magnetic metals Cr, Fe and Co too low in energy beside many of their compounds, so one that has been made can seem unstable, most of all where that element is among its competing phases.", "r²SCAN can give a metal moments that are too large, or that the real one lacks, and can choose the wrong order."], "caution": "The crystal's structure or ground state is in some doubt; see the notes after the results.", "values": {"plasma_frequency_eV": 1.98, "rms_fermi_velocity_1e5_m_per_s": 1.92, "resistivity_times_mean_free_path_1e-16_ohm_m2": 26.0}, "structure": {"cell": {"a": 6.964}, "sites": [["Nb", "4a", 0, 0, 0], ["Cr", "4c", 0.25, 0.25, 0.25], ["Mn", "16e", 0.6241, 0.6241, 0.6241]], "relaxed_in": "r²SCAN", "starting_structure": "a calculated one from the Alexandria database"}, "ground_state": {"method": "r²SCAN", "program": "dft", "energy_above_hull_meV_per_atom": 145, "magnetic_order": "antiferromagnetic"}, "notes_on_the_results": {"notes": ["On their own k-mesh, these sums have 0.57 states per eV and atom at the Fermi level.", "The remaining notes are on the crystal's structure and ground state.", "In its magnetic order, a distortion shifts atoms by up to 0.05 Å, which is averaged out in the structure that is given."]}, "run_times": {"this_property": ["r²SCAN single point with band energies, 3 runs (12 atoms, 490 k-points, spin-polarised): from 25 s (bands at 60 k-points) to 65 s (bands at 320 k-points) on 16 vCPUs (AMD EPYC), summing to 2.0 min.", "BoltzTraP2, band interpolation and Boltzmann transport, 2 runs (12 atoms, 16 bands): 5 s (60 irreducible k-points) and 5 s (126 irreducible k-points) on 4 vCPUs (AMD EPYC).", "Together these used 33 vCPU-minutes."]}}